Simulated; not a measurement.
{"film": "amorphous In–W–Zn oxide (In:W:Zn = 3:1:2)", "defect": "an oxygen vacancy", "series": "Oxygen vacancies in amorphous In–W–Zn oxide (In:W:Zn = 3:1:2), from site to site", "method": "Plane-wave PAW DFT in our DFT code, at the one k-point (¼, ¼, ¼) and at the film's own fixed lattice. r²SCAN found the structures, with the middle of a smooth cutoff at 330 eV in the searches and then at 540 eV. HSE06, DD-PBE0 and HISS are single points at those structures, at 510 eV. DD-PBE0 has 1/ε∞ = 0.254 of exact exchange, by the film's calculated ε∞, and HISS is a double range-separated hybrid. An even number of electrons was relaxed without spin, and then tested for a lower magnetic state in r²SCAN, but in the hybrids' single points only at saddles with a narrow gap, and where W has about a fifth or more of r²SCAN's highest filled level. \"HSE06, relaxed\" is no single point, but has each structure converged again in HSE06. At each charge DFT relaxed starting structures about the site, and for a full shell that stayed there a learned potential proposed more. The lowest form at the site was taken, which needn't be the lowest in the cell. Where hops were searched, it then settled, step by step, into any lower minimum that it reaches with its electrons kept, either over less than 0.2 eV or, if that minimum is no hop away, by a way no higher than its lowest hop. Values are for the settled form unless they say otherwise. No search was made for single electrons on one or two W ions, which r²SCAN may not hold. A vacancy lies at that O site of the perfect film which is left over when all O are matched to those by the least movement, so it can move while trapped electrons stay on some of the same metals. An ionised one often settles at another site, and its main level then includes that move. Annealing, which wasn't done, would let an ionised one find lower sites and the glass close up further about it, and so raise its levels. Where no other start held two electrons, some moved metals or an O by 1 to 3 Å to make room for them, and how fast such a form arises is unknown. A formation energy has the Fermi level at the conduction edge, counts O from ½O₂ and H from ½H₂ at rest, and has Kumagai and Oba's correction for a charge's images. A level (q/q′) is the Fermi level at which those charges tie. Levels are counted from the same method's conduction edge in the perfect cell, with its atoms at rest, so a negative one is in the gap and a positive one in the band. That edge is at Γ, from a 2×2×2 mesh. Electrons that spread over more than a quarter of the atoms are the band's, and give no value. Atoms' shares and charges, lengths and harmonic wavenumbers are r²SCAN's. A free energy adds the ideal gas and three modes for each atom that comes or goes, and no other change in the film's vibrations or edges. To see whether the glass itself had relaxed, each full shell's form was undone, with any missing O put back in the best of up to 25 holes. A form one hop away wasn't, and may include such a gain. It's the end of one of the lowest few hops, and others may end lower. A metal counts as bonded to O and to H within 2.65 and 2.45 Å for In, 2.55 and 2.25 Å for W and 2.5 and 2.25 Å for Zn. A bond to O is broken or made if it passes that by 0.15 Å on both sides. Coordinates are in Å from the O, the vacant site, the H or the middle of two H.", "film's_making": "The film is modelled by 6 cubic and periodic cells of 155 atoms, with no surface and no hydrogen of their own. They're fully oxidised (In at +3, W at +6, Zn at +2), so no cation dopes them, and they have no carriers. A learned potential cooled each from a melt, at 30 K/ps from 1,900 to 700 K, at no pressure. Its cations began mixed at random, and cells so small can't show whether they would separate. r²SCAN relaxed the cells to zero pressure, though a cube keeps a shear stress, mostly of 1 to 2 GPa, and aged them: it put a vacancy (neutral, and +2) or a proton at each O, or a hydride beside each metal atom, relaxed, undid that and relaxed again, and kept forms that were over 0.04 eV lower with no O–O or metal–metal bond. A wider search can still find lower ones. A sputtered or ALD film isn't made so, and its structure may differ.", "known_errors": "A random sample of defects was repeated, across some tens of amorphous oxides of In or Sn with various other cations. At the same structures, 34 r²SCAN levels differed in VASP by 0.03 eV, and 70 formation energies by 0.05 (root mean squares; 2 and 4% of the gap). From each method's conduction edge, 136 levels lay on average 0.53 eV higher in r²SCAN than in the RPA with G₀W₀'s edge, and 0.38 higher in HSE06 (20 and 14% of G₀W₀'s gap). DD-PBE0's and HISS's differed from the RPA's by 2 and 4% of it (root mean squares), though their gaps are 19 and 23% wider. None of those was a one-electron level, or that of a hydroxyl's own search. The following tests are of the same methods in amorphous In–Ga–Zn oxides, and not in this film. At 34 sites r²SCAN's search was repeated with twice the effort and another seed. Of their 60 forms, 49 kept their energy within 0.05 eV. Seven came out lower, by up to 0.4 eV (about 30% of r²SCAN's gap), and four higher, by up to 0.75. Forms in five compositions were relaxed again in cells eight times as large, in r²SCAN at the lower cutoff and with no new search. Some bare vacancies then gave their electrons to the band, and fell by 0.4 to 1.5 eV (30% of r²SCAN's gap or more), so the small cell can hold forms that a film wouldn't. They were all three neutral ones whose filled level lay within 0.3 eV of the conduction edge, three of 13 from there to 0.7, and seven of nine at +1 within 0.6, but none of 13 deeper forms. With electrons kept at the defect, 39 levels moved by 0.05 eV (root mean square; 4% of that gap), and 81 formation energies by 0.06, but 20 others, in which more than five atoms move over 0.5 Å, by 0.18 (15%). Where the ionised vacancy barely stays at its site, how far it settles depends on the search. ", "lab_check": "Nothing that this method gives for defects in this film has been checked against measurements. Against six measured amorphous oxides with Sn or Mg, HSE06's gaps were on average 31% too narrow, and HISS's and DD-PBE0's 12 and 15% off (root mean squares). What follows is of the same method in oxides of In, Ga and Zn alone. We found no measured thermodynamic level or formation energy of this defect in an amorphous film, so those and their trends with composition are unchecked. In crystalline ZnO, each method makes the vacancy deep, with no stable +1 charge, as is observed. Its filled level's depth there was 32% (1.0 eV) less than its absorption peak's energy in HSE06, which misses our bar of 0.8 eV, and 9 to 11% less in DD-PBE0 and HISS. With no bar set, 53 neutral vacancies' filled levels in amorphous InGaZnO₄ were compared with the mean optical depths of states in two sorts of transistor, which were put down to vacancies only by comparison with DFT. On average HSE06's were 17 and 31% too shallow, DD-PBE0's 36 and 13% too deep, and HISS's within 15%. HSE06's gap of amorphous InGaZnO₄ is 21% under measured ones, and DD-PBE0's and HISS's are 8 to 9% over.", "cell": {"atoms": "In30 W10 Zn20 O95", "side_Å": 12.55, "film's_density_g/cm³": 6.67}, "site": "cell 6, site 97 (WZn), an O that was chosen at random, apart from its cell's others, but its defect then led to a lower form of the cell, in which it needn't be a typical one", "that_O_in_the_perfect_film": {"its_metals_(and_how_many_O_each_has)": "W at 1.77 Å (6 O), Zn at 1.93 Å (4 O)", "Bader_charge_e": -1.07, "electron's_potential_energy_over_the_mean_at_O_eV": -0.53, "atoms_within_3.5_Å_xyz": "O 0.00 0.00 0.00; W 0.97 -1.22 -0.84; Zn -0.09 1.63 1.03; O 1.54 -2.02 0.78; O 2.28 0.19 -1.39; O -0.25 -2.57 -1.13; O -2.56 0.98 0.81; O 1.41 0.91 2.38; O 0.51 2.85 -0.36; O 0.22 -0.84 -2.79; Zn 1.42 -1.10 2.57; O -2.39 -1.74 1.30; Zn 2.28 2.12 -0.88; W -3.22 -0.58 0.25; O -2.75 -1.21 -1.36; O -1.81 1.55 -2.28"}, "cell's_gap_eV": {"r²SCAN": 1.8, "HSE06": 2.9, "DD-PBE0": 3.65, "HISS": 3.83, "HSE06, relaxed": 3.13}, "calculated_static_permittivity_in_the_correction": 18.7, "charges": [{"charge": "+2", "starting_structures": "23, of which 23 went to another place or bonding", "has_settled_at_another_O_site": {"its_metals_(and_how_many_O_each_has)": "W at 1.83 Å (6 O), In at 2.11 Å (5 O), Zn at 2.19 Å (6 O)", "Bader_charge_e": -1.16, "electron's_potential_energy_over_the_mean_at_O_eV": -0.25}, "from_the_chosen_site_Å": 2.81, "film's_change": {"furthest_move": "O by 2.50 Å", "move_over_0.5_Å": "3 O and 1 Zn", "bonds_broken": "2 In–O and 3 Zn–O", "bonds_made": "2 In–O and 1 Zn–O"}, "atoms_within_3.5_Å_xyz": "O 1.06 -0.12 1.17; W 1.31 1.38 0.06; O 0.30 1.21 -1.44; In -0.68 -1.68 1.16; O -0.76 -1.75 -1.02; Zn -0.11 -0.53 -2.44; O 0.36 2.44 1.11; O -2.43 1.21 -0.25; O 2.92 0.39 -0.43; O 1.13 -2.85 0.83; O -2.13 0.72 2.39; In -1.70 2.09 -2.04; In 2.73 -1.52 1.42; O 1.58 -1.82 -2.49; Zn 0.74 -3.19 -1.20", "formation_energy_eV": {"r²SCAN": 3.37, "HSE06": 3.58, "DD-PBE0": 4.28, "HISS": 4.57, "HSE06, relaxed": 3.69}, "of_which_the_images'_correction_in_r²SCAN_eV": 0.33, "a_lower_form_one_hop_away": {"hop": "the vacancy moves", "barrier_in_r²SCAN_eV": 0.92, "formation_energy_eV": {"r²SCAN": 2.92, "HSE06": 3.06, "DD-PBE0": 3.77, "HISS": 4.05, "HSE06, relaxed": 3.16}}}, {"charge": "+1", "starting_structures": "4, of which 3 gave electrons to the conduction band and 1 trapped their charge elsewhere in the film", "no_form": "r²SCAN found none here, and the hybrids weren't tried."}, {"charge": "0", "starting_structures": "25, of which 2 went to another place or bonding, 4 gave electrons to the conduction band and 1 trapped their charge elsewhere in the film", "trapped_electrons": {"of_the_highest_filled_level": "In with 3 O has 35% (and gains 0.84 e)"}, "has_settled_at_another_O_site": {"its_metals_(and_how_many_O_each_has)": "W at 1.89 Å (6 O), Zn at 2.02 Å (4 O), In at 2.19 Å (6 O)", "Bader_charge_e": -1.19, "electron's_potential_energy_over_the_mean_at_O_eV": -0.3}, "from_the_chosen_site_Å": 2.66, "film's_change": {"furthest_move": "O by 2.67 Å", "move_over_0.5_Å": "3 O, 1 In and 1 Zn", "bonds_broken": "3 In–O and 3 Zn–O", "bonds_made": "3 In–O and 1 Zn–O"}, "atoms_within_3.5_Å_xyz": "O -1.14 -0.51 -1.02; W -0.56 0.88 -2.01; In 1.05 -2.02 -0.36; Zn -0.22 1.00 2.14; O 1.03 -0.07 -2.41; O -1.30 2.12 -0.98; O 1.45 0.10 2.35; O -1.45 -0.33 2.77; O -0.22 2.88 1.64; In -2.36 -2.25 -0.84; O 0.69 -2.89 1.72; O 0.80 2.36 -2.41", "trapped_electrons'_Kohn–Sham_level_eV": {"r²SCAN": -0.05, "HSE06": -0.39, "DD-PBE0": -1.04, "HISS": -0.6, "HSE06, relaxed": -0.78}, "formation_energy_eV": {"r²SCAN": 3.98, "HSE06": 3.75, "DD-PBE0": 3.79, "HISS": 4.21, "HSE06, relaxed": 3.76}, "formation_energy_at_the_chosen_site,_before_it_settles_eV": {"r²SCAN": 4.34, "HSE06": 4.03, "DD-PBE0": 4.06, "HISS": 4.47, "HSE06, relaxed": 4.07}}], "level_(+2/0)_from_the_conduction_edge_eV": {"r²SCAN": 0.3, "HSE06": 0.09, "DD-PBE0": -0.24, "HISS": -0.18, "HSE06, relaxed": 0.03}, "that_level_with_the_lower_forms_one_hop_away_eV": {"r²SCAN": 0.53, "HSE06": 0.35, "DD-PBE0": 0.01, "HISS": 0.08, "HSE06, relaxed": 0.3}, "stable_charge_at_the_conduction_edge,_before_any_hop": {"r²SCAN": "+2", "HSE06": "+2", "DD-PBE0": "0", "HISS": "0", "HSE06, relaxed": "+2"}, "those_methods_agree_on_it": false, "notes": ["Adding this defect and undoing it lowered the cell by 0.60 eV in r²SCAN, so the search began again from the lower cell, in which the chosen O may have moved, and all values are counted from that.", "At charge 0, in r²SCAN, the highest filled level lies over the conduction edge or within 0.3 eV of it, so in a larger cell the band may take its electrons.", "At charge 0, r²SCAN's search found a way under 0.2 eV high on which it gives electrons to the conduction band.", "In DD-PBE0 and HISS, the other charge is the stable one after that hop."], "note_on_the_runs": "A run of rough relaxations has up to four, with the time of all and the steps of the longest.", "run_times": ["rough r²SCAN relaxations of a search, in our DFT code, 110 runs (154 to 155 atoms): 73 to 3,053 s each on 4 vCPUs (AMD EPYC, AMD EPYC 9755, Intel Xeon).", "relaxations with a learned potential, and not DFT, 3 runs (154 atoms): 7 s each on one shared H100.", "r²SCAN relaxation and single point, in our DFT code, 7 runs (154 to 155 atoms): 352 to 1,273 s each on 8 vCPUs (AMD EPYC 9755, Intel Xeon).", "single points in HSE06, DD-PBE0, HISS, with the search for lower states, in our DFT code, 4 runs (154 to 155 atoms): 43 to 51 s each on one H100.", "HSE06 relaxation and single point, in our DFT code, 4 runs (154 to 155 atoms): 25 to 36 s each on one H100.", "the molecule O₂ in each method, in our DFT code (2 atoms): 59 s on one H200.", "r²SCAN force constants by finite differences, in our DFT code (155 atoms): 258 s on 8 vCPUs (Intel Xeon 6975P-C).", "single points in r²SCAN, HSE06, DD-PBE0, HISS, with the search for lower states, in our DFT code (155 atoms): 118 s on one H100.", "single points in HSE06, with the search for lower states, in our DFT code (155 atoms): 44 s on one H100."]}